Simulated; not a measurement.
{"series": "exchange with a surface group, as the site's atoms change (reaction: GeCl₄(g) + H* → GeCl₃* + HCl(g); crystal: Si; face: (001)-2×1; cover of the other sites: H)", "what_changes": "the site's atoms", "about": "These values are gathered from the members' own records, and the series may have further members that aren't given here. A pair of members is compared in the methods that have both. The methods disagree on it if two put it in opposite orders, each by more than any stated margin, and it's otherwise too close to tell if one is within that margin. Signs are counted likewise. A percentage is null where the mean size is within the margin. Agreement between methods doesn't show that they're right.", "quantities": [{"quantity": "the adsorption energy, in eV", "methods_and_checks": ["Plane-wave PAW DFT on slabs in VASP 6.6.1, with no zero-point terms. A learned potential proposed the structures, r²SCAN+rVV10 converged them, and any other method is a single point on those. This sort of step hasn't been checked against measurements. Where 17 of our saddles' energies from the gas were set against experiments, mostly for small molecules on silicon and metals, r²SCAN+rVV10 was off by 0.38 eV on average (70% of their mean size), and too low in 16. On the same structures the error was 0.30 eV (55%) in rev-vdW-DF2, 0.28 eV (51%) in RPBE. These checks, and any counts of repeated searches, are from calculations in our DFT code, another code. On our DFT code's structures for 81 cases, VASP's barriers and energies differed from that code's by a mean 0.016 eV in r²SCAN+rVV10 (1.4% of their mean size), by 0.009 eV or less in HSE06-D3(BJ) and RPBE (under 1%), and by 0.031 eV in rev-vdW-DF2 (3%). In the 38 quickest of 64 cases that were repeated whole, r²SCAN+rVV10's values differed by a median 0.013 eV (1%). But three of those searches ended with another path or site, and had values up to fourfold, or 1.5 eV, apart. RPBE has no dispersion term, so can put a state that dispersion binds, as it does a large adsorbed molecule, far too high. The methods' agreement is therefore also counted without it."], "members": [{"member": "at a surface Ge atom next to Ge", "r²SCAN+rVV10": -0.33, "HSE06-D3(BJ)": -0.47, "rev-vdW-DF2": -0.34, "RPBE": 0.31}, {"member": "at a surface Ge atom next to Si", "r²SCAN+rVV10": -0.34, "HSE06-D3(BJ)": -0.47, "rev-vdW-DF2": -0.34, "RPBE": 0.29}], "agreement": {"margin": 0.03, "all methods but RPBE": {"on_each_member's_sign": {"agree": 2, "disagree": 0}, "on_each_pair's_order": {"agree": 0, "disagree": 0, "too_close_to_tell": 1}}, "all methods": {"on_each_member's_sign": {"agree": 0, "disagree": 2}, "on_each_pair's_order": {"agree": 0, "disagree": 0, "too_close_to_tell": 1}}, "HSE06-D3(BJ) against r²SCAN+rVV10": {"on_each_member's_sign": {"agree": 2, "disagree": 0}, "on_each_pair's_order": {"agree": 0, "disagree": 0, "too_close_to_tell": 1}, "mean_difference": -0.135, "mean_absolute_difference_as_percent_of_the_mean_size": 40.3, "mean_absolute_difference_in_changes_between_members_as_percent_of_their_mean_size": null}, "rev-vdW-DF2 against r²SCAN+rVV10": {"on_each_member's_sign": {"agree": 2, "disagree": 0}, "on_each_pair's_order": {"agree": 0, "disagree": 0, "too_close_to_tell": 1}, "mean_difference": -0.005, "mean_absolute_difference_as_percent_of_the_mean_size": 1.5, "mean_absolute_difference_in_changes_between_members_as_percent_of_their_mean_size": null}, "RPBE against r²SCAN+rVV10": {"on_each_member's_sign": {"agree": 0, "disagree": 2}, "on_each_pair's_order": {"agree": 0, "disagree": 0, "too_close_to_tell": 1}, "mean_difference": 0.635, "mean_absolute_difference_as_percent_of_the_mean_size": 189.6, "mean_absolute_difference_in_changes_between_members_as_percent_of_their_mean_size": null}}}, {"quantity": "the reaction energy, in eV", "methods_and_checks": ["Plane-wave PAW DFT on slabs in VASP 6.6.1, with no zero-point terms. A learned potential proposed the structures, r²SCAN+rVV10 converged them, and any other method is a single point on those. This sort of step hasn't been checked against measurements. Where 17 of our saddles' energies from the gas were set against experiments, mostly for small molecules on silicon and metals, r²SCAN+rVV10 was off by 0.38 eV on average (70% of their mean size), and too low in 16. On the same structures the error was 0.30 eV (55%) in rev-vdW-DF2, 0.28 eV (51%) in RPBE. These checks, and any counts of repeated searches, are from calculations in our DFT code, another code. On our DFT code's structures for 81 cases, VASP's barriers and energies differed from that code's by a mean 0.016 eV in r²SCAN+rVV10 (1.4% of their mean size), by 0.009 eV or less in HSE06-D3(BJ) and RPBE (under 1%), and by 0.031 eV in rev-vdW-DF2 (3%). In the 38 quickest of 64 cases that were repeated whole, r²SCAN+rVV10's values differed by a median 0.013 eV (1%). But three of those searches ended with another path or site, and had values up to fourfold, or 1.5 eV, apart. RPBE has no dispersion term, so can put a state that dispersion binds, as it does a large adsorbed molecule, far too high. The methods' agreement is therefore also counted without it."], "members": [{"member": "at a surface Ge atom next to Ge", "r²SCAN+rVV10": -0.44, "HSE06-D3(BJ)": -0.67, "rev-vdW-DF2": -0.54, "RPBE": 0.06}, {"member": "at a surface Ge atom next to Si", "r²SCAN+rVV10": -0.44, "HSE06-D3(BJ)": -0.66, "rev-vdW-DF2": -0.54, "RPBE": 0.07}], "agreement": {"margin": 0.03, "all methods but RPBE": {"on_each_member's_sign": {"agree": 2, "disagree": 0}, "on_each_pair's_order": {"agree": 0, "disagree": 0, "too_close_to_tell": 1}}, "all methods": {"on_each_member's_sign": {"agree": 0, "disagree": 2}, "on_each_pair's_order": {"agree": 0, "disagree": 0, "too_close_to_tell": 1}}, "HSE06-D3(BJ) against r²SCAN+rVV10": {"on_each_member's_sign": {"agree": 2, "disagree": 0}, "on_each_pair's_order": {"agree": 0, "disagree": 0, "too_close_to_tell": 1}, "mean_difference": -0.225, "mean_absolute_difference_as_percent_of_the_mean_size": 51.1, "mean_absolute_difference_in_changes_between_members_as_percent_of_their_mean_size": null}, "rev-vdW-DF2 against r²SCAN+rVV10": {"on_each_member's_sign": {"agree": 2, "disagree": 0}, "on_each_pair's_order": {"agree": 0, "disagree": 0, "too_close_to_tell": 1}, "mean_difference": -0.1, "mean_absolute_difference_as_percent_of_the_mean_size": 22.7, "mean_absolute_difference_in_changes_between_members_as_percent_of_their_mean_size": null}, "RPBE against r²SCAN+rVV10": {"on_each_member's_sign": {"agree": 0, "disagree": 2}, "on_each_pair's_order": {"agree": 0, "disagree": 0, "too_close_to_tell": 1}, "mean_difference": 0.505, "mean_absolute_difference_as_percent_of_the_mean_size": 114.8, "mean_absolute_difference_in_changes_between_members_as_percent_of_their_mean_size": null}}}]}